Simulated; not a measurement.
{"formula": "SiTe3", "space_group": "Pnma", "property": "orbital make-up of the electronic states", "method": {"name": "r²SCAN+rVV10, with Löwdin's projections of the states", "program": "our DFT code", "known_error": "In our tests on 61 crystals, our DFT code and VASP agreed within 0.05 eV on a centre and 1 point on a share nine times in ten, but another choice of orbitals often changes a share by 10 to 60% of itself, and typically moves a centre by 0.1 eV, or by 0.3 for an early metal's d and 0.7 for a metal's p."}, "notes": ["Our DFT code projects the states on free atoms' orbitals, made orthogonal by Löwdin's method, and our own script averages over energy, so counts and shares are approximate.", "A shell's centre is the mean energy of the middle 80% of its filled states, over all its element's atoms, and its marks are the means around their 10% and 90% points. Its count includes its share of the bonds, so a formally empty shell has one too.", "Energies are from the Fermi level, and states are counted down to −17 eV. A shell may have gaps between its marks, so its centre is a mean and needn't be a level. Weight in a distant band can pull a mark far out, and the centre too.", "Densities of states are of both spins, and are converged to about 5%, except beside narrow peaks and in dips. Those at the Fermi level are averaged over about 0.1 eV, so beside a steep edge they take in its tail.", "The rest of the states lies in shells that aren't named, such as most elements' outer s, or in no orbital, as between the atoms.", "These states are calculated without spin–orbit coupling, which would split Te 5p."], "caution": "The crystal's structure or ground state is in some doubt; see the notes after the results.", "structure": {"cell": {"a": 6.456, "b": 11.274, "c": 7.327}, "sites": [["Si", "4c", 0.0143, 0.25, 0.0864], ["Te", "4c", 0.1206, 0.25, 0.4176], ["Te", "8d", 0.1395, 0.0719, 0.9069]], "relaxed_in": "r²SCAN+rVV10", "starting_structure": "a calculated one from the Alexandria database"}, "values": {"filled_shells": {"Si 3p": {"electrons_per_atom": 2.5, "centre_eV": null, "lower_mark_eV": null, "upper_mark_eV": -2.5}, "Te 5s": {"electrons_per_atom": 1.8, "centre_eV": -11.26, "lower_mark_eV": -13.2, "upper_mark_eV": -5.7}, "Te 5p": {"electrons_per_atom": 4.1, "centre_eV": -2.85, "lower_mark_eV": -6.2, "upper_mark_eV": -0.7}}, "states_at_the_fermi_level_per_eV_per_atom": 0.069, "mean_states_per_eV_per_atom_in_ranges_from_the_fermi_level": {"−1.5 to 0 eV": 0.56, "−0.3 to 0 eV": 0.19, "0 to 0.3 eV": 0.055, "0 to 1.5 eV": 0.3}, "shares_at_the_fermi_level_percent": {"Te 5p": 90, "Si 3p": 2, "Te 5s": 2, "the rest": 6}, "states_at_the_fermi_level_per_eV_per_atom_of_its_element": {"Si 3p": 0.005, "Te 5s": 0.002, "Te 5p": 0.083}}, "ground_state": {"method": "r²SCAN+rVV10", "program": "our DFT code", "energy_above_hull_meV_per_atom": 73, "magnetic_order": "none"}, "notes_on_the_results": {"notes": ["Part of Si 3p lies far down, among the s bands, which pull its lower mark down to −11.9 eV, and can pull its centre too, which comes out at −5.33 eV, so neither is given as a value.", "Within 1.5 eV of the Fermi level the density of states, per eV and atom and averaged over about 0.1 eV, is highest (0.82) at −0.60 eV. It stays above half of that from −1.73 to −0.33 eV, which reaches beyond those 1.5 eV. Within 1.5 eV of the Fermi level it is lowest (0.046) at +0.10 eV.", "The remaining notes are on the crystal's structure and ground state.", "The ground state's bands, in r²SCAN+rVV10, touch or overlap only slightly, and that functional can close a real gap."]}, "run_times": {"this_property": ["Our DFT code, r²SCAN+rVV10 single point with density of states (16 atoms, 60 k-points, 540-point k-mesh for the density of states): 50 s on 16 vCPUs (AMD EPYC)."]}}